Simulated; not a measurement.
{"formula": "RbV3Sb5", "space_group": "P6/mmm", "property": "optical response and colour of a metal", "method": {"name": "r²SCAN+rVV10", "program": "dft", "known_error": "In our tests on 21 metals, its reflectance near 633 nm missed the measured one by 4 percentage points in the median, but by 19 to 28 in copper, TiN and AuAl₂, and in an earlier test by 38 in VN."}, "notes": ["The spectrum is that of independent particles, without local fields or spin–orbit coupling. The free electrons' damping isn't calculated, but taken as 0.1 eV. The transitions between bands are smeared by 0.1 eV, and their lifetimes, which would smooth peaks and dips, are left out.", "A reflectance is a flat surface's at normal incidence, and the colour is that of its mirror reflection in daylight. They and ε are means over polarisations. The film is free-standing and has that mean ε, and the sunlight is AM1.5G. The sphere is far smaller than the wavelength, and a value for a range is a mean over photon energy. The dip is the lowest clear local minimum from 390 to 750 nm, and its place is only rough.", "These are the figures of the magnetic order that is given, and can change much with that order. The plasma energy and colour can be far off if the moments are false. Its magnetic order, with its orbitals, has less symmetry than the structure, and so adds to any difference between polarisations. Domains, or warmth, would average that part out.", "The lowest plasmon is taken as the first energy at which ε₁ rises through zero with an ε₂ under 2, or under 5 if that zero is sharp. The strongest peak of energy loss can lie far higher. Over 8 eV ε₁ often grazes zero, so the plasmon can be many eV wide, and another zero could have counted. Its energy hasn't been tested against measurement.", "The remaining notes are on the crystal's structure and ground state.", "A non-collinear magnetic order, of which none was calculated, may be lower.", "r²SCAN+rVV10 can give a metal moments that are too large, or that the real one lacks, and can choose the wrong order."], "caution": "The crystal's structure or ground state is in some doubt; see the notes after the results.", "values": {"unscreened_plasma_energy_of_free_electrons_eV": 2.48, "polarisation_of_plasmon_and_onset": "across c", "lowest_plasmon_eV": 14.33, "interband_onset_eV": null, "reflectance_percent": {"450 nm": 39, "550 nm": 39, "633 nm": 41, "650 nm": 42}, "permittivity_at_633_nm": {"ε1": 8.2, "ε2": 12}, "dip_in_reflectance": {"wavelength_nm": 480, "reflectance_percent": 39}, "interband_ε2": {"0.5 eV": 20, "0.75 eV": 22, "1 eV": 21, "1.25 eV": 13, "1.5 eV": 11, "2 eV": 12, "3 eV": 11, "5 eV": 10}, "colour_CIELAB": {"L*": 69, "a*": 2, "b*": 1, "C*": 2}, "sunlight_absorbed_by_an_opaque_piece_percent": 57, "daylight_through_a_10_nm_film_percent": 35, "width_of_hyperbolic_range_eV": null, "absorption_of_a_small_sphere_in_water_um2_per_um3": {"400 to 700 nm": 12, "700 to 1350 nm": 5.4}, "mean_interband_ε2_from_800_to_2500_nm": 17}, "structure": {"cell": {"a": 5.456, "c": 9.201}, "sites": [["Rb", "1a", 0, 0, 0], ["V", "3g", 0.5, 0, 0.5], ["Sb", "1b", 0, 0, 0.5], ["Sb", "4h", "1/3", "2/3", 0.2519]], "relaxed_in": "r²SCAN+rVV10", "starting_structure": "a calculated one from the Open Quantum Materials Database"}, "ground_state": {"method": "r²SCAN+rVV10", "program": "dft", "energy_above_hull_meV_per_atom": 6, "magnetic_order": "ferrimagnetic", "kind_of_order_is_decided_in_this_method": false}, "notes_on_the_results": {"notes": ["The free electrons' plasma energy is 2.48 eV (3.0 across c and 0.7 along c). The plasmon is given for light polarised across c, where the crystal conducts best. That polarisation's ε₁ first rises through zero at 0.57 eV, but with an ε₂ of 32 that is too damped to count as a plasmon. The lowest zero that is sharp, or has little loss, is the plasmon at 14.33 eV.", "Up to 8 eV, the mean ε₂ of the transitions between bands has local peaks of 23 at 0.8 eV and 14 at 3.9 eV. For light polarised across c, the ε₂ of the transitions between bands is already over 1 at 0.3 eV, the lowest energy that is looked at, so no onset is given. A clear window, in which it stays under 1 just above the plasmon, is looked for only where the plasmon lies under 5 eV.", "At 633 nm, depending on the polarisation, the reflectance runs from 38 to 44%, a contrast of 6 points.", "The absorption of a small sphere of it in water has no strong, clear peak between 0.5 and 5 eV, but rises to 53 μm² per μm³ by 5 eV. The sphere's plasmon needs ε₁ near −3.5 and a small ε₂.", "From 3.84 eV to 5.13 eV, ε₁ is negative for one polarisation and positive for another, and that is the widest of several such stretches. But to count as hyperbolic it has to be larger in size than ε₂ in both, and no such range is 0.05 eV wide. Within that stretch it comes nearest at 4.56 eV, where ε is −3.7 + 12i across c and 4.7 + 14i along c.", "The order of its spins splits polarisations that the structure makes alike, so its contrast between polarisations and any hyperbolic range may owe something to that order, and aren't given as values.", "The remaining notes are on the crystal's structure and ground state.", "The magnetic order is undecided, since most of the net moment is that of V spins, alone or in chains or layers, on which the other spins' couplings largely cancel, and no order was obtained that differs only in that these alternate.", "In its magnetic order, a distortion strains the crystal by up to 0.5% and shifts atoms by up to 0.01 Å, which is averaged out in the structure that is given."]}, "run_times": {"this_property": ["r²SCAN+rVV10 single point with independent-particle optics (9 atoms, 360 k-points, 180-point k-mesh for the optics, 144 bands, k·p interpolation between the k-points, spin-polarised): 46 s on 16 vCPUs (AMD EPYC)."]}}